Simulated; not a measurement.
{"formula": "Nb5Mo4Ir", "space_group": "P4/mmm", "property": "Bader charges", "method": {"name": "r²SCAN, with Bader's analysis of the density", "program": "our DFT code", "known_error": "In our tests on over 100 crystals, our DFT code's and VASP's mean charges of an element differed by 0.01 e in the median, and by about 0.3 e at most, in perchlorates, where our DFT code's match a calculation with all the electrons."}, "notes": ["Sites are numbered by element in the order of the structure's list, and are given only where an element's atoms differ by 0.05 e or more.", "A Bader charge is not an oxidation state: in a salt it's usually smaller, and in an alloy it also counts how the atoms share the space.", "Our own script averages the atoms' charges, and gives any maximum of the density on a bond between two like atoms of a non-metal or metalloid to those atoms.", "Electrons between the atoms, as in an electride, count as an atom's unless the density has a maximum there.", "The values leave out spin–orbit coupling."], "structure": {"cell": {"a": 3.224, "c": 15.991}, "sites": [["Nb", "1a", 0, 0, 0], ["Nb", "2g", 0, 0, 0.2017], ["Nb", "2g", 0, 0, 0.3993], ["Mo", "2h", 0.5, 0.5, 0.1003], ["Mo", "2h", 0.5, 0.5, 0.3029], ["Ir", "1d", 0.5, 0.5, 0.5]], "relaxed_in": "r²SCAN", "starting_structure": "a calculated one from the Alexandria database"}, "values": {"mean_charges_e": {"Nb": 0.75, "Mo": -0.57, "Ir": -1.5}, "charges_of_unlike_sites_e": {"Nb1": 0.58, "Nb2": 0.61, "Nb3": 0.98}, "mean_basin_volumes_Å3": {"Nb": 14.5, "Mo": 18.1, "Ir": 20.9}}, "ground_state": {"method": "r²SCAN", "program": "our DFT code", "energy_above_hull_meV_per_atom": 57, "magnetic_order": "none"}, "run_times": {"this_property": ["Our DFT code, r²SCAN single point with Bader charges (10 atoms, 512 k-points): 37 s on 4 vCPUs (AMD EPYC)."]}}